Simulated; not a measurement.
{"formula": "Sm2Co3Ga9", "space_group": "Cmcm", "property": "orbital make-up of the electronic states", "method": {"name": "r²SCAN, with Löwdin's projections of the states", "program": "our DFT code", "known_error": "In our tests on 61 crystals, our DFT code and VASP agreed within 0.05 eV on a centre and 1 point on a share nine times in ten, but another choice of orbitals often changes a share by 10 to 60% of itself, and typically moves a centre by 0.1 eV, or by 0.3 for an early metal's d and 0.7 for a metal's p."}, "notes": ["Our DFT code projects the states on free atoms' orbitals, made orthogonal by Löwdin's method, and our own script averages over energy, so counts and shares are approximate.", "A shell's centre is the mean energy of the middle 80% of its filled states, over all its element's atoms, and its marks are the means around their 10% and 90% points. Its count includes its share of the bonds, so a formally empty shell has one too.", "Energies are from the Fermi level, and states are counted down to −12 eV, or −17 for Sm 5d, Ga 4s and Ga 4p. A shell may have gaps between its marks, so its centre is a mean and needn't be a level. Weight in a distant band can pull a mark far out, and the centre too.", "Densities of states are of both spins, and are converged to about 5%, except beside narrow peaks and in dips. Those at the Fermi level are averaged over about 0.1 eV, so beside a steep edge they take in its tail.", "The rest of the states lies in shells that aren't named, such as most elements' outer s, or in no orbital, as between the atoms. Most metals' empty p shells aren't projected on, so their neighbours' counts and shares take in part of that weight.", "The d shell of Sm is wide enough to take in part of the neighbours' states, so its weight in the filled states and at the Fermi level can be too high.", "The remaining notes are on the crystal's structure and ground state.", "Sm is calculated as trivalent, with its 4f electrons held in the core, so their moment and levels are left out. Its PAW file is pslibrary's, regenerated with an added f projector that was set by agreement with VASP.", "r²SCAN puts the magnetic metals Cr, Fe and Co too low in energy beside many of their compounds, so one that has been made can seem unstable, most of all where that element is among its competing phases."], "structure": {"cell": {"a": 12.665, "b": 7.347, "c": 9.468}, "sites": [["Sm", "8g", 0.1648, 0.1673, 0.25], ["Co", "4a", 0, 0, 0], ["Co", "8e", 0.3294, 0, 0], ["Ga", "4c", 0, 0.8752, 0.25], ["Ga", "8f", 0, 0.3364, 0.056], ["Ga", "8g", 0.105, 0.5594, 0.25], ["Ga", "16h", 0.1653, 0.1686, 0.5689]], "relaxed_in": "r²SCAN", "starting_structure": "a calculated one from the Materials Project"}, "values": {"filled_shells": {"Sm 5d": {"electrons_per_atom": 2.5, "centre_eV": -2.72, "lower_mark_eV": -7.0, "upper_mark_eV": -0.4}, "Co 3d": {"electrons_per_atom": 8.0, "centre_eV": -1.39, "lower_mark_eV": -2.9, "upper_mark_eV": -0.6}, "Ga 4s": {"electrons_per_atom": 1.0, "centre_eV": -6.53, "lower_mark_eV": -10.1, "upper_mark_eV": -2.7}, "Ga 4p": {"electrons_per_atom": 2.1, "centre_eV": -3.58, "lower_mark_eV": -8.5, "upper_mark_eV": -0.8}}, "states_at_the_fermi_level_per_eV_per_atom": 0.38, "mean_states_per_eV_per_atom_in_ranges_from_the_fermi_level": {"−1.5 to 0 eV": 1.03, "−0.3 to 0 eV": 0.49, "0 to 0.3 eV": 0.28, "0 to 1.5 eV": 0.31}, "shares_at_the_fermi_level_percent": {"Co 3d": 45, "Ga 4p": 29, "Sm 5d": 19, "Ga 4s": 4, "the rest": 3}, "states_at_the_fermi_level_per_eV_per_atom_of_its_element": {"Sm 5d": 0.51, "Co 3d": 0.8, "Ga 4s": 0.022, "Ga 4p": 0.17}}, "ground_state": {"method": "r²SCAN", "program": "our DFT code", "energy_above_hull_meV_per_atom": 8, "magnetic_order_without_4f_moments": "none"}, "notes_on_the_results": {"notes": ["Within 1.5 eV of the Fermi level the density of states, per eV and atom and averaged over about 0.1 eV, is highest (1.86) at −1.10 eV. It stays above half of that from −1.68 to −0.73 eV, which reaches beyond those 1.5 eV. Within 1.5 eV of the Fermi level it is lowest (0.080) at +0.65 eV."]}, "run_times": {"this_property": ["Our DFT code, r²SCAN single point with density of states (28 atoms, 144 k-points, 847-point k-mesh for the density of states): 3.5 min on 16 vCPUs (Intel Xeon)."]}}